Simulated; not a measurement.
{"formula": "MnRh2Ir", "space_group": "P4/mmm", "property": "magnetic moments under pressure", "method": {"name": "r²SCAN, from cells of slightly less and more volume with the shape and atoms relaxed, at 0 K", "program": "dft", "known_error": "In our tests of r²SCAN on three strongly magnetic metals, the net moment's fall with pressure was within 12% of the measured one in two of them, but three times too small in YFe₂, and in 29 crystals whose d ln m/d ln V was 1 or more, another meta-GGA found no magnetic order in half, and typically differed by a factor of two in the rest."}, "notes": ["The values leave out spin–orbit coupling.", "The remaining notes are on the crystal's structure and ground state.", "r²SCAN can give a metal moments that are too large, or that the real one lacks, and can choose the wrong order."], "structure": {"cell": {"a": 3.793, "c": 3.82}, "sites": [["Mn", "1a", 0, 0, 0], ["Rh", "2e", 0, 0.5, 0.5], ["Ir", "1c", 0.5, 0.5, 0]], "relaxed_in": "r²SCAN", "starting_structure": "a calculated one from the Alexandria database"}, "values": {"log_moment_slope_with_log_volume": 0.84, "hydrostatic_bulk_modulus_GPa": 245}, "ground_state": {"method": "r²SCAN", "program": "dft", "energy_above_hull_meV_per_atom": 20, "magnetic_order": "antiferromagnetic"}, "notes_on_the_results": {"notes": ["With 2% less and more volume (steps of 0.02 in ln V), and the shape and atoms relaxed, in the same magnetic order, the pressure changes by +5.15 and −4.65 GPa, which is a bulk modulus of 245 GPa. Each 1% of volume changes a by 0.34% and c by 0.31%.", "The integral of the spin density's size, which is 1.05 μB per atom, changes by −1.71% when squeezed and by +1.64% when stretched, so d ln m/d ln V is 0.84."]}, "run_times": {"this_property": ["r²SCAN relaxation in a fixed cell, 5 runs (8 atoms, 810 k-points, spin-polarised, 1 step): 8 to 12 s each on 16 vCPUs, summing to 52 s."]}}